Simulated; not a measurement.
{"material": "Gd on GaAs(001)", "family": "semiconductors under one contact", "design": {"semiconductor": "GaAs", "face": "(001)", "contact": "Gd"}, "name": "Gd on GaAs(001)", "semiconductor": "GaAs", "semiconductor_face": "(001)", "contact": "Gd", "contact_structure": "hcp", "contact_space_group": "P6_3/mmc", "spin": "none, so any magnetic order is left out", "terminating_element": null, "segregated_element": null, "method": "Periodic cells of alternating semiconductor and contact, each with two interfaces and its own orientation of the contact, which takes the strain. The learned potential PET-MAD chose each cell's endings and arrangement. Our DFT code then relaxed all but the semiconductor's middle in r²SCAN (PAW, 480 eV). A barrier joins r²SCAN's Fermi level to the bulk's HSE06 band edges through the electrostatic potential in that middle, with spin–orbit coupling in the valence edge. It and the interface energy are means of the cell's two interfaces. The interface energy is against the bulk semiconductor and the strained contact, whose strain energy is the learned potential's, at the chemical potentials given, which are in the middle of any range that is left free, and against the pure element for any added atoms. That with no reservoir has each cell at the potentials that favour it least, of those that the two crystals allow. A relaxation has settled once its forces are under 0.12 eV/Å and the next step promises under 0.03 eV, or once they are under 0.35 eV/Å and two steps have gained under 0.03 eV.", "check_against_measurements": {"summary": "The calculated electron barriers were compared with 84 published values, for cleanly laid metals and a few silicides on 16 semiconductors, and their difference between two semiconductors under one contact was 0.42 eV off (root mean square), or 0.38 eV without two partly finished cases. Diamond, SiC, GaN and ZnO were then set aside, as their barriers had been 0.6 to 1.2 eV off in separate checks of changing the contact, and on the other eleven it was 0.30 eV off, against 0.58 eV for predicting none, with barriers that were 0.16 eV too low on average, and nearly 0.4 eV on ZnS, ZnTe and CdTe. The difference between two contacts on one III–V crystal was worse than predicting none, and so was that between two nitrides or other such compounds on Si or Ge. On Ge, counting a later comparison, six of the seven contacts that were calculated under 0.35 eV measure 0.49 to 0.60. The ordered alloys, InAs, GaSb, AlSb, AlP, BP, BAs, BeTe, CdSe, the polar faces of CdS, compound contacts on any of these but Si and Ge, hole barriers, interface energies and the effect of changing the face are unchecked.", "properties": {"electron barrier": {"bar": "missed, with an error in a change of 0.42 eV, against a bar of 0.40 and 1.50 for predicting no change, once two partly finished cases are counted", "least_change_taken_as_resolved": "0.45 eV"}}, "failed": {"a barrier's change between two contacts on one III–V crystal": "an error in a change of 0.22 eV, against a bar of 0.40 and 0.17 for predicting no change", "a barrier's change between two nitrides or other such compounds on Si or Ge": "an error in a change of 0.36 eV, against a bar of 0.40 and 0.26 for predicting no change"}}, "known_limit": "Where our DFT code holds a lanthanide's 4f shell in the core, it uses pslibrary's PAW files with an added f projector. That projector was set by agreement with VASP, so a repeat in VASP isn't wholly independent.", "notes": ["arsenic's chemical potential is against its layers as r²SCAN relaxed them, which lie much further apart than in grey arsenic", "the 4f electrons of Gd are held in the core, as for a trivalent atom", "every interface is clean and at 0 K; the search lets the outer 3 to 4 Å of each crystal mix, which for a reactive metal can take up most or all of the contact, as that may be only 11 Å thick", "the search is short and can miss the lowest arrangement, and the barriers have no image lowering or band bending", "the k-mesh is shifted to leave out the zone's centre, so states at a band's very edge aren't sampled; a negative barrier means that the Fermi level lies in the band, and its size is rough", "VASP supplied the band edges' small steps from the k-mesh to the true extrema, and the spin–orbit shift", "the learned potential was given Y in place of Gd"], "caution": "Some of these results are doubtful; see the notes after them.", "electron_barrier_eV": 0.18, "hole_barrier_eV": 1.04, "hse06_band_gap_eV": 1.23, "interface_energy_J_per_m2": -3.55, "interface_energy_with_no_reservoir_J_per_m2": -3.25, "values_are": "means over the cells", "cells_without_a_result": 0, "barrier_standard_error_eV": 0.1, "barrier_standard_error_is": "from the 0.14 eV by which such a contact's cells usually scatter", "chemical_potentials_against_the_elements_eV": {"Ga": -0.45, "As": -0.45, "Gd": 0.0}, "cells": [{"contact_face": "(10-10)", "contact_strains_percent": [-2.2, -5.2], "area_angstrom2": 96.5, "formula": "As56Ga49Gd43", "electron_barrier_eV": 0.24, "hole_barrier_eV": 0.99, "interface_energy_J_per_m2": -3.65, "rough_electron_barriers_at_the_semiconductors_upper_and_lower_faces_from_the_field_in_its_middle_eV": [0.09, 0.38], "depth_of_the_deepest_atom_whose_bonding_differs_from_the_bulks_angstrom": 4.0, "k_mesh": [4, 4, 1], "largest_force_eV_per_angstrom": 0.048, "relaxation_settled": true, "thickest_mixed_layer_angstrom": 7.7, "contact_atoms": 43, "contact_atoms_over_3.6_angstrom_from_the_semiconductors": 1, "structure_from_the_learned_potential": {"lattice_angstrom": [[4.01, 8.019, 0.0], [-8.019, 8.019, 0.0], [-2.016, 4.117, 37.568]], "species": ["As", "As", "Gd", "Gd", "Gd", "As", "As", "Gd", "As", "Gd", "Gd", "Gd", "Gd", "As", "Ga", "Gd", "As", "Ga", "Ga", "Gd", "Gd", "As", "Ga", "Ga", "Ga", "Gd", "Gd", "Gd", "As", "As", "As", "As", "As", "Ga", "Ga", "Ga", "Ga", "Ga", "Ga", "As", "As", "As", "As", "As", "As", "Ga", "Ga", "Ga", "Ga", "Ga", "Ga", "As", "As", "As", "As", "As", "As", "Ga", "Ga", "Ga", "Ga", "Ga", "Ga", "As", "As", "As", "As", "As", "As", "Ga", "Ga", "Ga", "Ga", "Ga", "Ga", "As", "As", "As", "As", "As", "As", "Ga", "Ga", "Ga", "Ga", "Ga", "Ga", "As", "As", "As", "As", "As", "As", "Ga", "Ga", "Ga", "Ga", "Ga", "Ga", "As", "As", "As", "As", "As", "As", "Gd", "Gd", "Ga", "Ga", "Ga", "Gd", "Ga", "Ga", "As", "Gd", "Gd", "Ga", "Gd", "As", "Gd", "As", "Gd", "Gd", "Gd", "Ga", "As", "As", "Gd", "Gd", "As", "Gd", "Gd", "As", "Gd", "Gd", "Gd", "Gd", "Gd", "Gd", "Gd", "Gd", "Gd", "Gd", "Gd", "Gd", "Gd", "Gd", "Gd"], "cartesian_positions_angstrom": [[-4.615, 5.047, -16.83], [-4.56, 11.2, -16.31], [1.347, 8.21, -16.086], [-2.193, 6.568, -15.556], [-7.092, 9.577, -15.333], [0.121, 10.178, -14.596], [3.099, 7.518, -14.153], [-3.637, 9.806, -13.952], [-5.124, 7.395, -14.305], [-5.642, 12.781, -13.819], [-0.759, 12.541, -13.258], [-1.488, 2.539, -12.987], [0.145, 7.749, -12.81], [-1.892, 5.682, -12.759], [-6.474, 10.381, -12.402], [-7.132, 7.396, -12.032], [-1.736, 9.886, -11.903], [0.262, 4.517, -11.558], [2.346, 5.982, -11.105], [-3.193, 7.723, -10.87], [-3.604, 11.759, -10.825], [2.053, 8.531, -10.884], [-3.009, 4.489, -10.8], [-5.335, 9.66, -10.242], [-5.366, 5.644, -10.309], [-0.13, 9.974, -9.611], [-0.155, 2.01, -9.345], [-0.138, 5.959, -9.007], [-5.949, 11.988, -8.71], [-6.014, 7.765, -8.841], [-2.077, 3.918, -8.463], [-1.9, 8.035, -8.441], [-1.936, 11.997, -8.503], [3.533, 7.854, -7.36], [-4.033, 8.026, -7.211], [-4.023, 12.042, -7.094], [0.508, 8.133, -7.16], [-4.024, 4.071, -6.957], [0.127, 3.921, -6.834], [0.021, 1.818, -5.697], [0.018, 6.081, -5.691], [0.008, 10.022, -5.641], [-4.018, 6.097, -5.667], [-4.028, 10.009, -5.735], [-4.035, 14.053, -5.715], [-6.015, 6.015, -4.253], [-6.015, 10.024, -4.253], [2.005, 6.015, -4.253], [-2.005, 2.005, -4.253], [-2.005, 6.015, -4.253], [-2.005, 10.024, -4.253], [-6.015, 8.019, -2.835], [2.005, 4.01, -2.835], [2.005, 8.019, -2.835], [-2.005, 4.01, -2.835], [-2.005, 8.019, -2.835], [-2.005, 12.029, -2.835], [-4.01, 4.01, -1.418], [-4.01, 8.019, -1.418], [-4.01, 12.029, -1.418], [0.0, 0.0, -1.418], [0.0, 4.01, -1.418], [0.0, 8.019, -1.418], [-4.01, 6.015, 0.0], [-4.01, 10.024, 0.0], [-4.01, 14.034, 0.0], [0.0, 2.005, 0.0], [0.0, 6.015, 0.0], [0.0, 10.024, 0.0], [-2.005, 2.005, 1.418], [-2.005, 6.015, 1.418], [-2.005, 10.024, 1.418], [-6.015, 6.015, 1.418], [-6.015, 10.024, 1.418], [2.005, 6.015, 1.418], [-2.005, 4.01, 2.835], [-2.005, 8.019, 2.835], [-2.005, 12.029, 2.835], [-6.015, 8.019, 2.835], [2.005, 4.01, 2.835], [2.005, 8.019, 2.835], [0.0, 0.0, 4.253], [0.0, 4.01, 4.253], [0.0, 8.019, 4.253], [-4.01, 4.01, 4.253], [-4.01, 8.019, 4.253], [-4.01, 12.029, 4.253], [0.023, 2.032, 5.739], [-0.006, 6.014, 5.734], [0.091, 10.022, 5.679], [-4.12, 5.984, 5.642], [-3.978, 10.041, 5.652], [-4.069, 14.023, 5.708], [-2.133, 6.01, 6.992], [-1.951, 9.984, 6.989], [-2.09, 13.84, 7.098], [-5.938, 10.111, 7.089], [-1.956, 2.051, 7.207], [2.021, 6.062, 7.209], [-5.741, 7.938, 8.329], [-2.343, 4.119, 8.671], [-2.119, 11.804, 8.652], [-1.902, 7.964, 8.477], [1.957, 4.036, 8.773], [2.087, 8.115, 8.816], [-0.106, 5.879, 9.562], [-0.186, 9.795, 9.796], [-7.56, 8.606, 9.686], [-3.813, 8.362, 9.952], [-4.001, 10.873, 9.991], [-4.678, 5.583, 10.333], [0.599, 3.003, 10.832], [-2.124, 3.406, 11.111], [-7.027, 6.94, 11.649], [-5.114, 12.975, 11.812], [2.838, 8.812, 12.015], [0.582, 7.046, 12.135], [-5.295, 9.381, 12.236], [-2.545, 10.85, 12.372], [-2.149, 7.821, 12.676], [-3.149, 5.189, 12.733], [-0.267, 4.295, 13.243], [0.075, 10.553, 13.483], [-1.99, 13.624, 13.886], [-5.705, 11.92, 14.665], [-4.484, 7.84, 14.826], [-1.53, 2.058, 14.851], [1.464, 7.108, 14.9], [-3.188, 10.387, 15.202], [-1.024, 8.358, 15.385], [-6.97, 9.086, 15.193], [-2.596, 5.682, 15.549], [-1.089, 12.209, 16.151], [-4.676, 13.299, 17.12], [0.496, 10.094, 17.144], [-5.53, 6.699, 17.531], [0.018, 3.792, 16.849], [-2.545, 8.203, 17.844], [-2.398, 11.525, 18.786], [3.481, 8.64, 18.263], [-2.465, 4.848, 19.043], [-5.348, 10.044, 18.261], [0.411, 6.813, 18.37], [-3.688, 14.393, 20.716], [-1.22, 2.07, 21.574], [-4.185, 7.526, 20.812], [1.364, 4.277, 20.382], [-0.845, 9.054, 20.547]]}, "structure_relaxed_in_r2scan": {"lattice_angstrom": [[4.01, 8.019, 0.0], [-8.019, 8.019, 0.0], [-1.963, 4.236, 37.583]], "species": ["As", "As", "Gd", "Gd", "Gd", "As", "As", "Gd", "As", "Gd", "Gd", "Gd", "Gd", "As", "Ga", "Gd", "As", "Ga", "Ga", "Gd", "Gd", "As", "Ga", "Ga", "Ga", "Gd", "Gd", "Gd", "As", "As", "As", "As", "As", "Ga", "Ga", "Ga", "Ga", "Ga", "Ga", "As", "As", "As", "As", "As", "As", "Ga", "Ga", "Ga", "Ga", "Ga", "Ga", "As", "As", "As", "As", "As", "As", "Ga", "Ga", "Ga", "Ga", "Ga", "Ga", "As", "As", "As", "As", "As", "As", "Ga", "Ga", "Ga", "Ga", "Ga", "Ga", "As", "As", "As", "As", "As", "As", "Ga", "Ga", "Ga", "Ga", "Ga", "Ga", "As", "As", "As", "As", "As", "As", "Ga", "Ga", "Ga", "Ga", "Ga", "Ga", "As", "As", "As", "As", "As", "As", "Gd", "Gd", "Ga", "Ga", "Ga", "Gd", "Ga", "Ga", "As", "Gd", "Gd", "Ga", "Gd", "As", "Gd", "As", "Gd", "Gd", "Gd", "Ga", "As", "As", "Gd", "Gd", "As", "Gd", "Gd", "As", "Gd", "Gd", "Gd", "Gd", "Gd", "Gd", "Gd", "Gd", "Gd", "Gd", "Gd", "Gd", "Gd", "Gd", "Gd"], "cartesian_positions_angstrom": [[-4.628, 4.956, -16.782], [-4.576, 11.146, -16.351], [1.282, 8.173, -16.194], [-2.203, 6.441, -15.476], [-7.093, 9.604, -15.34], [0.071, 10.144, -14.639], [3.025, 7.534, -14.202], [-3.637, 9.828, -13.925], [-5.131, 7.39, -14.257], [-5.743, 12.744, -13.917], [-0.742, 12.523, -13.278], [-1.511, 2.631, -13.033], [0.142, 7.784, -12.83], [-1.848, 5.668, -12.593], [-6.472, 10.4, -12.412], [-7.152, 7.435, -12.076], [-1.709, 9.91, -11.862], [0.334, 4.495, -11.51], [2.358, 6.037, -11.278], [-3.195, 7.76, -10.726], [-3.604, 11.842, -10.841], [2.052, 8.52, -10.86], [-3.1, 4.568, -10.714], [-5.342, 9.746, -10.232], [-5.386, 5.697, -10.26], [-0.105, 9.988, -9.544], [-0.144, 1.946, -9.265], [-0.062, 5.993, -9.05], [-5.924, 11.951, -8.671], [-5.924, 7.789, -8.883], [-2.048, 3.967, -8.465], [-1.871, 8.062, -8.333], [-1.941, 12.03, -8.474], [3.48, 7.788, -7.369], [-4.034, 8.032, -7.2], [-4.013, 12.008, -7.09], [0.446, 8.115, -7.084], [-4.005, 4.108, -6.974], [0.126, 3.92, -6.852], [0.012, 1.819, -5.692], [0.011, 6.061, -5.667], [0.012, 10.059, -5.635], [-4.018, 6.106, -5.65], [-4.018, 9.996, -5.698], [-4.032, 14.031, -5.694], [-6.015, 6.015, -4.253], [-6.015, 10.024, -4.253], [2.005, 6.015, -4.253], [-2.005, 2.005, -4.253], [-2.005, 6.015, -4.253], [-2.005, 10.024, -4.253], [-6.015, 8.019, -2.835], [2.005, 4.01, -2.835], [2.005, 8.019, -2.835], [-2.005, 4.01, -2.835], [-2.005, 8.019, -2.835], [-2.005, 12.029, -2.835], [-4.01, 4.01, -1.418], [-4.01, 8.019, -1.418], [-4.01, 12.029, -1.418], [0.0, 0.0, -1.418], [0.0, 4.01, -1.418], [0.0, 8.019, -1.418], [-4.01, 6.015, 0.0], [-4.01, 10.024, 0.0], [-4.01, 14.034, 0.0], [0.0, 2.005, 0.0], [0.0, 6.015, 0.0], [0.0, 10.024, 0.0], [-2.005, 2.005, 1.418], [-2.005, 6.015, 1.418], [-2.005, 10.024, 1.418], [-6.015, 6.015, 1.418], [-6.015, 10.024, 1.418], [2.005, 6.015, 1.418], [-2.005, 4.01, 2.835], [-2.005, 8.019, 2.835], [-2.005, 12.029, 2.835], [-6.015, 8.019, 2.835], [2.005, 4.01, 2.835], [2.005, 8.019, 2.835], [0.0, 0.0, 4.253], [0.0, 4.01, 4.253], [0.0, 8.019, 4.253], [-4.01, 4.01, 4.253], [-4.01, 8.019, 4.253], [-4.01, 12.029, 4.253], [0.006, 2.025, 5.724], [-0.001, 6.012, 5.7], [0.098, 10.024, 5.654], [-4.107, 5.982, 5.64], [-3.989, 10.03, 5.629], [-4.065, 14.03, 5.697], [-2.111, 5.95, 6.987], [-1.954, 9.949, 6.943], [-2.083, 13.861, 7.108], [-5.955, 10.087, 7.077], [-1.969, 2.032, 7.228], [2.015, 6.064, 7.205], [-5.734, 7.946, 8.358], [-2.483, 4.09, 8.651], [-2.177, 11.771, 8.573], [-1.886, 7.93, 8.396], [1.926, 4.003, 8.696], [2.064, 8.107, 8.823], [-0.133, 5.785, 9.582], [-0.246, 9.775, 9.791], [-7.589, 8.614, 9.705], [-3.749, 8.261, 9.945], [-4.059, 10.85, 9.931], [-4.827, 5.443, 10.46], [0.612, 2.979, 10.894], [-2.066, 3.403, 11.065], [-7.031, 6.976, 11.664], [-5.043, 12.902, 11.85], [2.828, 8.796, 12.086], [0.581, 7.004, 12.135], [-5.279, 9.342, 12.208], [-2.517, 10.987, 12.353], [-2.086, 7.871, 12.665], [-3.093, 5.209, 12.701], [-0.249, 4.254, 13.259], [0.097, 10.598, 13.504], [-2.113, 13.663, 13.982], [-5.647, 11.952, 14.69], [-4.416, 7.819, 14.82], [-1.514, 2.072, 14.904], [1.523, 7.096, 14.92], [-3.165, 10.401, 15.198], [-0.972, 8.382, 15.427], [-6.872, 9.168, 15.216], [-2.512, 5.691, 15.574], [-1.039, 12.2, 16.166], [-4.676, 13.346, 17.175], [0.537, 10.138, 17.209], [-5.514, 6.724, 17.536], [0.038, 3.817, 16.865], [-2.589, 8.238, 17.849], [-2.432, 11.524, 18.823], [3.456, 8.666, 18.33], [-2.34, 4.822, 19.07], [-5.352, 10.145, 18.325], [0.355, 6.863, 18.342], [-3.716, 14.441, 20.707], [-1.166, 2.103, 21.641], [-4.148, 7.566, 20.802], [1.387, 4.378, 20.452], [-0.783, 9.116, 20.529]]}}, {"contact_face": "(10-10)", "contact_strains_percent": [3.0, -0.1], "area_angstrom2": 64.3, "formula": "As38Ga32Gd31", "electron_barrier_eV": 0.13, "hole_barrier_eV": 1.1, "interface_energy_J_per_m2": -3.45, "k_mesh": [6, 2, 1], "largest_force_eV_per_angstrom": 0.108, "relaxation_settled": true, "thickest_mixed_layer_angstrom": 4.9, "contact_atoms": 31, "contact_atoms_over_3.6_angstrom_from_the_semiconductors": 6, "structure_from_the_learned_potential": {"lattice_angstrom": [[4.01, 4.01, 0.0], [-8.019, 8.019, 0.0], [-0.812, 4.572, 39.112]], "species": ["Gd", "As", "As", "Gd", "As", "Gd", "As", "Gd", "Gd", "As", "As", "Gd", "Gd", "Gd", "Gd", "Ga", "Ga", "Ga", "Ga", "As", "As", "As", "As", "Ga", "Ga", "Ga", "Ga", "As", "As", "As", "As", "Ga", "Ga", "Ga", "Ga", "As", "As", "As", "As", "Ga", "Ga", "Ga", "Ga", "As", "As", "As", "As", "Ga", "Ga", "Ga", "Ga", "As", "As", "As", "As", "Ga", "Ga", "Ga", "Ga", "As", "As", "As", "As", "Ga", "Ga", "Ga", "Ga", "As", "As", "As", "As", "Gd", "Gd", "Gd", "Gd", "Ga", "Ga", "Ga", "Ga", "Gd", "Gd", "Gd", "Gd", "As", "As", "As", "As", "Gd", "Gd", "Gd", "Gd", "Gd", "Gd", "Gd", "Gd", "Gd", "Gd", "Gd", "Gd", "Gd", "Gd"], "cartesian_positions_angstrom": [[2.229, 4.067, -16.888], [3.493, 4.129, -14.383], [-4.593, 7.854, -14.626], [-2.676, 9.896, -14.63], [-0.323, 8.152, -14.469], [1.484, 2.091, -14.134], [-0.421, 4.158, -14.167], [1.538, 6.188, -13.636], [-2.34, 6.134, -13.606], [-2.521, 9.901, -11.879], [1.438, 1.947, -11.424], [3.545, 3.896, -11.479], [-4.653, 7.975, -11.543], [-0.309, 4.114, -11.207], [-0.484, 8.143, -11.168], [1.68, 6.136, -10.695], [-2.514, 6.112, -10.566], [-2.852, 9.989, -9.456], [-5.41, 10.065, -9.25], [-2.123, 4.044, -8.911], [2.032, 4.308, -8.604], [-2.049, 7.836, -8.599], [-5.991, 7.956, -8.282], [-0.068, 4.058, -7.253], [-3.982, 3.961, -7.201], [3.943, 4.11, -6.978], [-3.939, 7.907, -6.961], [-0.012, 2.123, -5.687], [-0.009, 6.002, -5.746], [-3.987, 5.894, -5.662], [-4.015, 10.02, -5.682], [-6.015, 6.015, -4.253], [2.005, 2.005, -4.253], [2.005, 6.015, -4.253], [-2.005, 6.015, -4.253], [-6.015, 8.019, -2.835], [2.005, 4.01, -2.835], [-2.005, 4.01, -2.835], [-2.005, 8.019, -2.835], [-4.01, 4.01, -1.418], [-4.01, 8.019, -1.418], [4.01, 4.01, -1.418], [0.0, 4.01, -1.418], [-4.01, 6.015, 0.0], [-4.01, 10.024, 0.0], [0.0, 2.005, 0.0], [0.0, 6.015, 0.0], [2.005, 6.015, 1.418], [-2.005, 6.015, 1.418], [-6.015, 6.015, 1.418], [2.005, 2.005, 1.418], [-2.005, 4.01, 2.835], [-2.005, 8.019, 2.835], [-6.015, 8.019, 2.835], [2.005, 4.01, 2.835], [4.01, 4.01, 4.253], [0.0, 4.01, 4.253], [0.0, 8.019, 4.253], [-4.01, 8.019, 4.253], [-0.016, 2.007, 5.69], [-0.006, 6.017, 5.689], [-3.994, 6.01, 5.693], [-3.999, 10.021, 5.689], [-6.015, 9.998, 7.064], [-1.989, 9.991, 7.092], [-2.027, 2.025, 7.099], [-1.993, 6.028, 7.118], [-6.028, 7.986, 8.689], [1.978, 4.008, 8.714], [-1.994, 8.002, 8.746], [-1.994, 4.034, 8.758], [-0.007, 1.953, 9.593], [-4.065, 10.009, 9.676], [-4.024, 6.016, 9.736], [0.068, 6.009, 9.823], [-1.826, 2.854, 11.861], [1.861, 2.577, 11.773], [-6.12, 6.19, 11.854], [-1.962, 5.646, 11.888], [-4.098, 8.145, 13.242], [-0.088, 0.278, 13.158], [-4.14, 4.134, 13.321], [0.164, 4.374, 13.668], [-2.147, 10.158, 14.366], [1.893, 2.043, 14.26], [-2.17, 6.136, 14.392], [-1.889, 2.368, 14.534], [-4.322, 10.556, 16.233], [-1.904, 8.043, 16.409], [-2.39, 4.354, 16.724], [-5.226, 7.442, 16.83], [0.105, 1.919, 16.653], [-0.572, 6.572, 19.418], [-3.337, 9.361, 19.163], [2.043, 3.962, 18.943], [-4.078, 6.082, 19.745], [-6.688, 8.635, 19.887], [-1.043, 3.091, 19.894], [-2.067, 8.12, 22.265], [-4.735, 10.546, 22.259], [0.998, 5.049, 22.039]]}, "structure_relaxed_in_r2scan": {"lattice_angstrom": [[4.01, 4.01, 0.0], [-8.019, 8.019, 0.0], [-1.422, 4.557, 39.172]], "species": ["Gd", "As", "As", "Gd", "As", "Gd", "As", "Gd", "Gd", "As", "As", "Gd", "Gd", "Gd", "Gd", "Ga", "Ga", "Ga", "Ga", "As", "As", "As", "As", "Ga", "Ga", "Ga", "Ga", "As", "As", "As", "As", "Ga", "Ga", "Ga", "Ga", "As", "As", "As", "As", "Ga", "Ga", "Ga", "Ga", "As", "As", "As", "As", "Ga", "Ga", "Ga", "Ga", "As", "As", "As", "As", "Ga", "Ga", "Ga", "Ga", "As", "As", "As", "As", "Ga", "Ga", "Ga", "Ga", "As", "As", "As", "As", "Gd", "Gd", "Gd", "Gd", "Ga", "Ga", "Ga", "Ga", "Gd", "Gd", "Gd", "Gd", "As", "As", "As", "As", "Gd", "Gd", "Gd", "Gd", "Gd", "Gd", "Gd", "Gd", "Gd", "Gd", "Gd", "Gd", "Gd", "Gd"], "cartesian_positions_angstrom": [[2.794, 4.097, -17.12], [3.685, 4.228, -14.387], [-4.36, 7.932, -14.613], [-2.456, 9.999, -14.62], [-0.282, 8.164, -14.351], [1.694, 2.183, -14.231], [-0.256, 4.224, -14.063], [1.699, 6.264, -13.713], [-2.249, 6.122, -13.561], [-2.375, 10.075, -11.83], [1.647, 2.048, -11.497], [3.702, 4.044, -11.464], [-4.448, 8.071, -11.599], [-0.176, 4.144, -11.124], [-0.437, 8.168, -11.256], [1.768, 6.252, -10.759], [-2.437, 6.094, -10.427], [-2.796, 10.005, -9.439], [-5.352, 10.093, -9.264], [-2.075, 4.057, -8.834], [2.037, 4.31, -8.561], [-2.046, 7.853, -8.559], [-6.026, 7.993, -8.275], [-0.057, 4.061, -7.229], [-3.973, 3.961, -7.204], [3.935, 4.126, -6.96], [-3.961, 7.908, -6.976], [-0.009, 2.128, -5.648], [-0.005, 6.012, -5.71], [-3.996, 5.903, -5.65], [-4.016, 10.02, -5.665], [-6.015, 6.015, -4.253], [2.005, 2.005, -4.253], [2.005, 6.015, -4.253], [-2.005, 6.015, -4.253], [-6.015, 8.019, -2.835], [2.005, 4.01, -2.835], [-2.005, 4.01, -2.835], [-2.005, 8.019, -2.835], [-4.01, 4.01, -1.418], [-4.01, 8.019, -1.418], [4.01, 4.01, -1.418], [0.0, 4.01, -1.418], [-4.01, 6.015, 0.0], [-4.01, 10.024, 0.0], [0.0, 2.005, 0.0], [0.0, 6.015, 0.0], [2.005, 6.015, 1.418], [-2.005, 6.015, 1.418], [-6.015, 6.015, 1.418], [2.005, 2.005, 1.418], [-2.005, 4.01, 2.835], [-2.005, 8.019, 2.835], [-6.015, 8.019, 2.835], [2.005, 4.01, 2.835], [4.01, 4.01, 4.253], [0.0, 4.01, 4.253], [0.0, 8.019, 4.253], [-4.01, 8.019, 4.253], [-0.012, 2.011, 5.674], [-0.003, 6.017, 5.667], [-3.996, 6.01, 5.68], [-3.998, 10.024, 5.679], [-6.018, 10.002, 7.06], [-1.988, 9.993, 7.091], [-2.024, 2.025, 7.085], [-1.986, 6.02, 7.102], [-6.023, 7.999, 8.645], [1.98, 4.021, 8.648], [-1.989, 7.994, 8.693], [-1.992, 4.02, 8.699], [0.0, 1.97, 9.663], [-4.068, 10.016, 9.718], [-4.008, 6.006, 9.757], [0.06, 5.98, 9.849], [-1.785, 2.839, 11.875], [1.878, 2.555, 11.82], [-6.099, 6.064, 11.846], [-1.974, 5.609, 11.912], [-4.104, 8.074, 13.196], [-0.051, 0.218, 13.277], [-4.146, 4.064, 13.384], [0.167, 4.324, 13.754], [-2.202, 10.045, 14.338], [2.004, 1.994, 14.329], [-2.212, 6.099, 14.441], [-1.907, 2.358, 14.527], [-4.253, 10.46, 16.491], [-1.862, 7.992, 16.538], [-2.363, 4.34, 16.838], [-5.152, 7.367, 16.638], [0.089, 1.83, 16.652], [-0.646, 6.539, 19.512], [-3.432, 9.045, 19.326], [1.957, 3.912, 18.977], [-4.237, 5.948, 19.606], [-6.757, 8.395, 19.629], [-0.955, 2.947, 19.941], [-2.094, 8.153, 22.299], [-5.026, 10.413, 22.239], [0.876, 5.131, 22.033]]}}], "notes_on_the_results": {"notes": ["in cells 1 and 2 the two interfaces together are rich in the semiconductor's anions, as the search could choose among a face's endings and add atoms; a real contact with fewer to draw on could have another barrier", "at electron barriers under 0.23 eV the Fermi level is inside r²SCAN's own conduction band, whose electrons may hold the barrier up", "in all of its cells the two crystals have mixed, so the interface isn't abrupt: the barrier there is that of the mixed layer found, and not of the contact's own crystal and face, and the interface energy includes the heat of that reaction, as far as this thin cell and short search let it go", "the search could add or remove atoms at the chemical potentials given, as if from a reservoir, and the interface energy includes what that gained; had the two crystals been their only source, with pure elements left over, the same cells would give −3.25 J/m², or less if those elements reacted in turn", "the calculated gap is 0.2 to 0.4 eV narrower than the measured one"]}, "run_times": ["structure search with the learned potential PET-MAD, 2 runs (101 to 148 atoms): 331 to 535 s each on 16 vCPUs (AMD EPYC, Intel Xeon).", "r²SCAN relaxation in our DFT code, 2 runs (101 to 148 atoms): 999 to 1,959 s each on 16 vCPUs (AMD EPYC, Intel Xeon).", "r²SCAN single point in our DFT code (148 atoms): 538 s on 60 vCPUs (AMD EPYC).", "r²SCAN single point in our DFT code (101 atoms): 620 s on 16 vCPUs (Intel Xeon)."]}